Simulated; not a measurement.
{"formula": "Ag4NiTeO6", "space_group": "P-1", "property": "relaxed structure and formation energy", "method": {"name": "r²SCAN+U (U = 2.4 eV on Ni)", "program": "dft", "known_error": "On oxides and halides with a U in our tests, it missed measured formation enthalpies by 0.03 eV per atom and volumes by 1% on average. Its competing phases and elements may have used any of our builds. Put on one zero, their energies agreed within 0.13 meV per atom in nine of ten, but about one magnetic run in fifty ended in another state."}, "notes": ["The values with spin–orbit coupling rest on a further run, with no atom moved and the spins started along c. All the others leave it out.", "The hull is built from a list of measured and predicted phases of these elements, in the same method. Most of those were relaxed by a learned potential and then loosely by DFT, which in a few left the potential's cell as it was.", "The energies of the metals with a U, and of O₂, F₂ and Cl₂, each have a shift that is fitted to measured formation enthalpies.", "A label such as Ag1 counts that element's sites, in the structure's order.", "The formation energy is relative to fcc Ag, Ni's fitted energy, trigonal Te and O₂'s fitted energy.", "In our tests on oxides of divalent Mn or Ni, the gap in r²SCAN with a U was mostly too narrow, by up to 1.8 eV.", "r²SCAN+U can choose the wrong magnetic order, or give one to a crystal that really has none."], "caution": "Some of these results are doubtful; see the notes after them.", "structure": {"cell": {"a": 5.329, "b": 7.962, "c": 8.112, "alpha": 76.73, "beta": 81.64, "gamma": 85.66}, "sites": [["Ag", "1a", 0, 0, 0], ["Ag", "1h", 0.5, 0.5, 0.5], ["Ag", "2i", 0.0064, 0.6514, 0.3475], ["Ag", "2i", 0.246, 0.0025, 0.6157], ["Ag", "2i", 0.4785, 0.8483, 0.1464], ["Ni", "2i", 0.2586, 0.5768, 0.9198], ["Te", "2i", 0.2269, 0.2697, 0.2331], ["O", "2i", 0.0238, 0.2217, 0.4516], ["O", "2i", 0.0461, 0.801, 0.8677], ["O", "2i", 0.0555, 0.5004, 0.163], ["O", "2i", 0.3709, 0.04, 0.2831], ["O", "2i", 0.4302, 0.3351, 0.0043], ["O", "2i", 0.4985, 0.6342, 0.6945]], "relaxed_in": "r²SCAN+U (U = 2.4 eV on Ni)", "before_relaxation": {"source": "a guess, made by putting other elements into another crystal's structure, and relaxing or resizing it with learned potentials", "space_group": "Cc", "cell": {"a": 12.823, "b": 10.157, "c": 5.374, "beta": 110.62}, "sites": [["Ag", "4a", 0, 0.0682, 0], ["Ag", "4a", 0.2437, 0.0923, 0.7079], ["Ag", "4a", 0.2458, 0.2512, 0.243], ["Ag", "4a", 0.2474, 0.4073, 0.7754], ["Ni", "4a", 0.4951, 0.079, 0.4912], ["Te", "4a", 0.4953, 0.2246, 0.9919], ["O", "4a", 0.0777, 0.4221, 0.7221], ["O", "4a", 0.0837, 0.2865, 0.2641], ["O", "4a", 0.0888, 0.1447, 0.7177], ["O", "4a", 0.4033, 0.3567, 0.7683], ["O", "4a", 0.4074, 0.2148, 0.2203], ["O", "4a", 0.4129, 0.0782, 0.7604]]}}, "values": {"formation_energy_eV_per_atom": -0.768, "energy_above_hull_meV_per_atom": 0, "band_gap_eV": 0.56, "gap_is_direct": false, "least_direct_gap_eV": 0.66, "density_g_per_cm3": 7.16, "volume_Å3_per_atom": 13.8, "magnetic_order": "ferromagnetic", "kind_of_order_is_decided_in_this_method": false, "net_moment_μB_per_formula_unit": 2.0, "formation_energy_with_spin_orbit_eV_per_atom": -0.761, "band_gap_with_spin_orbit_eV": 0.55, "dimensions_of_bonding": 3, "is_polar": false, "nearest_neighbours_Å": {"Te–O": 1.91, "Ni–O": 2.03, "Ag–O": 2.08}, "neighbours": {"Ag1": "2 O at 2.09 Å (180° apart) and 6 Ag (2 at 3.02, 2 at 3.08 and 2 at 3.20 Å)", "Ag2": "2 O at 2.10 Å (180° apart) and 4 Ag (2 at 3.02 and 2 at 3.11 Å)", "Ag3 and Ag5": "2 O at 2.08 to 2.10 Å (174 to 176° apart) and 5 Ag at 2.97 to 3.11 Å", "Ag4": "5 O at 2.28 to 2.64 Å and 4 Ag (1 at 3.03, 2 at 3.07 and 1 at 3.20 Å) [1 more O at 3.10 Å]", "Ni": "6 O at 2.03 to 2.09 Å [NiO₆ octahedron, angles 78 to 101°]", "Te": "6 O at 1.91 to 1.99 Å [TeO₆ octahedron, angles 82 to 96°]", "O1": "1 Te at 1.91 Å and 3 Ag (1 at 2.09, 1 at 2.30 and 1 at 2.57 Å)", "O2": "1 Te at 1.94 Å, 1 Ni at 2.03 Å and 2 Ag at 2.09 and 2.45 Å", "O3 and O5": "1 Te at 1.99 Å, 2 Ni at 2.07 to 2.09 Å and 1 Ag at 2.10 Å", "O4": "1 Te at 1.91 Å and 3 Ag (1 at 2.08, 1 at 2.28 and 1 at 2.64 Å)", "O6": "1 Te at 1.92 Å, 1 Ni at 2.05 Å and 1 Ag at 2.10 Å"}, "shortest_distances_of_other_pairs_Å": {"Ni–Ni": 3.09, "Ag–Ni": 3.5}, "lowest_mixture_of_other_formulas": [{"formula": "Ag6TeO6", "space_group": "R-3", "share_of_atoms": 0.722, "formation_energy_eV_per_atom": -0.549, "structure_is_by_analogy": true}, {"formula": "Ni3TeO6", "space_group": "R3", "share_of_atoms": 0.278, "formation_energy_eV_per_atom": -1.263, "structure_is_from": "the Materials Project"}], "energy_above_that_mixture_meV_per_atom": -21}, "notes_on_the_results": {"notes": ["DFT reaches this structure both by itself and after a learned potential has taken the relaxation's first steps. No distortion of lower symmetry was looked for, except any that an order of spins or orbitals brings, so the crystal may be unstable against one.", "The crystal's relaxation began in space group Cc with 24 atoms in the primitive cell, and didn't keep that symmetry.", "Through their 2 O, Ag1, Ag3 and Ag5 each share corners with 2 Ag (Ag–O–Ag 87 to 133°), 2 Ni and 2 Te. Through its 2 O, Ag2 shares corners with 2 Ni and 2 Te. Through its 5 O, Ag4 shares edges with 2 Ag and 2 Te, and corners with 5 Ag (Ag–O–Ag 87 to 133°), 1 Ni and 1 Te. Through its 6 O, Ni shares edges with 2 Ni and 3 Te, and corners with 7 Ag. Through its 6 O, Te shares edges with 2 Ag and 3 Ni, and corners with 7 Ag.", "No other structure of this formula was found to lie lower.", "The magnetic order is undecided, since the lowest states are too close to rank with confidence.", "The gap depends on the order: in r²SCAN+U and on the same k-points, another state, with opposed spins and no net moment, has a gap that is 0.07 eV wider.", "Occupations of the d shells' natural orbitals, out of 1 for each spin, with U = 2.4 eV on Ni: Ni, majority 1.00 × 3, 0.99 × 2 and minority 0.99 × 3, 0.15 × 2.", "The band gap is indirect, from a point near k = (−0.34, 0.35, 0.11) to Γ. Both edges of the gap belong to the majority spin. The least direct gap within one spin lies at Γ. Here k is in the reciprocal axes of the conventional cell."]}, "run_times": {"relaxation_and_ground_state": ["The learned potential PET-OMat, first guess at the structure, which DFT may not use (24 atoms): 11 s on 4 vCPUs (AMD EPYC).", "r²SCAN+U single point, 3 runs (24 atoms): from 30 s (64 k-points, light settings) to 51 s (30 k-points, spin-polarised) on 4 vCPUs (AMD EPYC), summing to 2.1 min.", "r²SCAN+U single point, 26 runs (spin-polarised): from 19 s (24 atoms, 36 k-points) to 1.7 min (48 atoms, 48 k-points, light settings) on 16 vCPUs (AMD EPYC), summing to 23 min.", "r²SCAN+U search for the lowest filling of the orbitals, 2 runs (24 atoms, spin-polarised, light settings): 41 s (12 k-points) and 47 s (9 k-points) on 4 vCPUs (AMD EPYC).", "r²SCAN+U relaxation, 9 runs (spin-polarised): from 24 s (24 atoms, 30 k-points, 2 steps) to 7.8 min (48 atoms, 32 k-points, 13 steps) on 16 vCPUs, summing to 23 min.", "r²SCAN+U single point with band energies, 4 runs (24 atoms, spin-polarised): from 25 s (45 k-points, bands at 15 k-points) to 92 s (112 k-points, bands at 215 k-points) on 16 vCPUs (AMD EPYC), summing to 3.7 min.", "r²SCAN+U+SOC single point with band energies (24 atoms, 45 k-points, bands at 15 k-points): 88 s on 16 vCPUs (AMD EPYC).", "Together these used 14 vCPU-hours."]}}